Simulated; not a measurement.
{"formula": "C10H8IN3NiO", "space_group": "C2/m", "property": "Bader charges", "method": {"name": "r²SCAN+rVV10, with Bader's analysis of the density", "program": "our DFT code", "known_error": "In our tests on over 100 crystals, our DFT code's and VASP's mean charges of an element differed by 0.01 e in the median, and by about 0.3 e at most, in perchlorates, where our DFT code's match a calculation with all the electrons."}, "notes": ["Sites are numbered by element in the order of the structure's list, and are given only where an element's atoms differ by 0.05 e or more.", "A Bader charge is not an oxidation state: in a salt it's usually smaller, and in an alloy it also counts how the atoms share the space.", "Our own script averages the atoms' charges, and gives any maximum of the density on a bond between two like atoms of a non-metal or metalloid to those atoms.", "The values leave out spin–orbit coupling."], "caution": "The crystal's structure or ground state is in some doubt; see the notes after the results.", "structure": {"cell": {"a": 13.685, "b": 11.926, "c": 7.497, "beta": 112.6}, "sites": [["Ni", "4i", 0.1923, 0, 0.028], ["C", "8j", 0.0048, 0.0613, 0.2563], ["C", "8j", 0.0128, 0.2898, 0.7697], ["C", "8j", 0.0787, 0.2426, 0.3651], ["C", "8j", 0.0876, 0.127, 0.3784], ["C", "8j", 0.0921, 0.2196, 0.8862], ["O", "4i", 0.3545, 0, 0.3881], ["N", "4i", 0.2773, 0, 0.2482], ["N", "8j", 0.0841, 0.1076, 0.8745], ["H", "8j", 0.0226, 0.3797, 0.7884], ["H", "8j", 0.142, 0.2957, 0.458], ["H", "8j", 0.1574, 0.088, 0.4842], ["H", "8j", 0.1637, 0.2535, 0.995], ["I", "4i", 0.3141, 0, 0.8365]], "relaxed_in": "r²SCAN+rVV10", "starting_structure": "a measured one from the Crystallography Open Database"}, "values": {"mean_charges_e": {"Ni": 0.83, "C": 0.2, "O": -0.45, "N": -0.86, "H": 0.09, "I": -0.5}, "charges_of_unlike_sites_e": {"C1": 0.5, "C2": -0.01, "C3": -0.02, "C4": -0.02, "C5": 0.52, "N1": 0.05, "N2": -1.31}, "mean_basin_volumes_Å3": {"Ni": 13.5, "C": 10.5, "O": 17.9, "N": 13.1, "H": 6.5, "I": 47.9}}, "ground_state": {"method": "r²SCAN+rVV10", "program": "our DFT code", "energy_above_hull_meV_per_atom": 279, "magnetic_order": "none"}, "notes_on_the_results": {"notes": ["The basins leave out 2% of the cell, where the density is under 0.001 electrons per bohr³.", "The remaining notes are on the crystal's structure and ground state.", "In our tests on crystals of molecules, so narrow a gap in r²SCAN+rVV10 was typically 40 to 50% narrower than HSE06's."]}, "run_times": {"this_property": ["Our DFT code, r²SCAN+rVV10 single point with Bader charges (48 atoms, 75 k-points): 52 s on 16 vCPUs (Intel Xeon)."]}}